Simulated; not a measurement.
{"formula": "RbRa2IO6", "space_group": "R-3", "property": "spin–orbit splittings at the band edges", "method": {"name": "r²SCAN with spin–orbit coupling", "program": "dft", "known_error": "In our tests on 11 semiconductors with no atom heavier than tellurium, r²SCAN's split-off energies were typically 5% under the measured ones (in Carrier and Wei, arXiv:cond-mat/0403409), while its gaps are usually too narrow, and its spin splittings have had only one test against measurement (Sakano et al., arXiv:1205.3005)."}, "notes": ["The bands, and so the gap, were made self-consistent with spin–orbit coupling, with no atom moved.", "The crystal has an inversion, which with time reversal keeps every level twofold, so no band's spins are split.", "Coordinates of k are in the reciprocal axes of the conventional cell.", "The remaining notes are on the crystal's structure and ground state.", "Nearly all the compounds of Ra from which the hull is built are copies of like elements' compounds, so a missing competing phase is likelier than usual.", "The gap in r²SCAN is typically 20 to 30% too narrow, by our tests."], "values": {"r²SCAN_gap_without_the_coupling_eV": 3.42, "r²SCAN_gap_with_the_coupling_eV": 3.42, "valence_top_at": "zone-boundary point k = (0.5, 0, 0.5)", "conduction_bottom_at": "Γ", "valence_spin_splitting_meV": 0, "valence_spin_splitting_coefficient_α_eV_Å": 0, "conduction_spin_splitting_meV": 0, "conduction_spin_splitting_coefficient_α_eV_Å": 0}, "structure": {"cell": {"a": 6.414, "c": 14.976}, "sites": [["Rb", "3a", 0, 0, 0], ["Ra", "6c", 0, 0, 0.2529], ["I", "3b", 0, 0, 0.5], ["O", "18f", 0.0695, 0.2675, 0.573]], "relaxed_in": "r²SCAN", "starting_structure": "a guess, made by putting other elements into another crystal's structure, with its cell estimated from like compounds, by learned potentials and a fit to DFT's volumes"}, "ground_state": {"method": "r²SCAN", "program": "dft", "energy_above_hull_meV_per_atom": 0, "magnetic_order": "none"}, "notes_on_the_results": {"notes": ["Without the coupling, neither edge is a threefold level that lies clear of the other bands, so no split-off energy is given."]}, "run_times": {"this_property": ["r²SCAN+SOC single point with band energies (10 atoms, 4×4×4 k-mesh, with a search for the band edges over many further k-points): 49 s on 16 vCPUs (AMD EPYC)."]}}